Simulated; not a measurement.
{"formula": "Al3O3N", "space_group": "R-3m", "property": "point defect", "of": {"defect": "O on N's site"}, "method": {"name": "DD-RSH-CAM supercell at one k-point, with the atoms held where r²SCAN left them after a search in PBEsol, and corrected for its size", "program": "VASP 6.6.1, with our DFT code for the band gap and the permittivities, and pydefect 0.10.1 for the correction"}, "notes": ["Charges from +1 to −1 were calculated, in a supercell of 84 atoms whose images lie 9.8 Å apart. There, at one mean-value k-point, away from Γ, VASP relaxed eleven defect structures with PBEsol, and then, with r²SCAN, the best at each charge that the defect held. A relaxation stops, often at its first step in the second functional, once it is predicted to gain under 4 meV more in the first or 8 meV in the second, and that gain is counted. One that runs out of steps may have up to 50 meV left. The size correction (after Kumagai and Oba) uses a static permittivity of 9.6 to 10.2 by axis.", "Only the nearest neighbours are listed, so longer bonds may be left out.", "In our tests on nine oxides of Zn, Cd or main-group metals, DD-RSH-CAM's gap was always wider than the measured one, by 0.7 eV on average. So this gap may be too wide, and levels may lie nearer one edge or both than is given.", "The remaining notes are on the crystal's structure and ground state.", "The gap in r²SCAN is typically 20 to 30% too narrow, by our tests."], "caution": "Some of these results are doubtful; see the notes after them.", "values": {"host_band_gap_eV": 7.31, "stable_charges": null, "transition_levels": [{"charges": "+1/-1", "above_valence_band_eV": null, "below_conduction_band_eV": null}]}, "structure": {"cell": {"a": 5.617, "c": 13.954}, "sites": [["Al", "3a", 0, 0, 0], ["Al", "6c", 0, 0, 0.3675], ["Al", "9d", 0.5, 0, 0.5], ["O", "18h", 0.1579, 0.8421, 0.0826], ["N", "6c", 0, 0, 0.2376]], "relaxed_in": "r²SCAN", "starting_structure": "a calculated one from the Materials Project"}, "ground_state": {"method": "r²SCAN", "program": "our DFT code", "energy_above_hull_meV_per_atom": 57, "magnetic_order": "none"}, "notes_on_the_results": {"notes": ["VASP then ran DD-RSH-CAM on two of the defect's structures and on the perfect cell, with the atoms held. Those are the states that were stable in r²SCAN or might become so, and the hybrid hasn't tested any other charge. The valence-band top is the perfect cell's highest level, moved by r²SCAN's step from its k-point to the true top, and the gap of 7.3 eV is DD-RSH-CAM's by our DFT code. DD-RSH-CAM's share of exact exchange falls from 100% at short range to 30% at long range, which is the inverse of the crystal's electronic permittivity, and is half way between at 0.3 Å.", "As the Fermi level rises through the gap, the defect's charge seems to go from +1 to −1. (+1/−1) isn't settled: at a charge of 0, the search for a trapped electron found only one that has at most a quarter of its orbital on any one atom, and whose depth this method can't give. Such a carrier can still be a small polaron that one atom shares with its neighbours. By r²SCAN or r²SCAN+rVV10, with the self-interaction taken out, most that we examined had over two thirds of their orbital on seven atoms. Whatever that state's energy, the charges +1 and −1 cross 6.39 eV above the valence-band top and 0.93 eV below the conduction-band bottom, so the donor level is at least that deep. The charge of −1 may not be stable at all, since the state at a charge of 0 may lie lower.", "Counting from the valence-band top, the study from r²SCAN's energies, in HSE06's gap of 5.9 eV, has (+1/−1) unsettled at 5.63 eV. Not all of that study's levels are settled.", "At a charge of +1, it has 4 Al at 1.84 to 1.97 Å, where N had 4 Al at 1.81 to 1.90 Å. At a charge of −1, it has 3 Al at 1.85 to 1.90 Å, where N had 4 Al at 1.81 to 1.90 Å (of which 1 Al is now 2.79 Å away), and one Al atom has moved 0.8 Å away from the defect's site.", "Another form of this crystal is 4 meV per atom lower, so this one may be unstable to a distortion that this supercell can't hold."], "on_the_method": {"known_error": "This sort of defect wasn't checked systematically, but donors' levels deeper than 0.1 eV were 0.4 eV from measured ones on average, and anion vacancies' 0.2 eV."}}, "run_times": {"this_property": ["Our DFT code, r²SCAN DFPT permittivity and Born charges with their ground state (14 atoms, 4×4×4 k-mesh, further k-points of its own for the field's response): 6 s on 16 vCPUs (AMD EPYC).", "Our DFT code, RPA@r²SCAN dielectric matrix at one q-point with its ground state (14 atoms, 4 k-points, 1,141 empty bands, 150 eV screening cutoff): 10 s on 16 vCPUs (AMD EPYC).", "Our DFT code, DD-RSH-CAM single point (14 atoms, 50 k-points): 15 s on 16 vCPUs (AMD EPYC).", "Our DFT code, r²SCAN single point (14 atoms, 4×4×4 k-mesh): 5 s on 4 vCPUs (AMD EPYC).", "Our DFT code, HSE06 single point (14 atoms, 50 k-points): 9 s on 16 vCPUs (AMD EPYC).", "Our DFT code, r²SCAN single point with band energies (14 atoms, 5×5×5 k-mesh, bands at 4 k-points): 9 s on 4 vCPUs (AMD EPYC).", "Our DFT code, r²SCAN DFPT Γ-point phonons, permittivity and Born charges with their ground state (14 atoms, 4×4×4 k-mesh, further k-points of its own for the field's response): 13 s on 16 vCPUs (AMD EPYC).", "pydefect, finite-size charge corrections, 15 runs: 2 to 7 s each on 4 vCPUs, summing to 75 s.", "Its runs, timed or not, include those on the perfect crystal, and the semilocal search for the defect's structures."]}}